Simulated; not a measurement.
{"formula": "BaZnV2O7", "space_group": "P2_1/c", "property": "electric field gradients and quadrupole couplings", "method": {"name": "r²SCAN", "program": "dft", "known_error": "In our tests on 74 crystals, 83 quadrupole couplings of various elements lay typically 10% from the measured ones, and within 25% four times in five, though small ones can be far off."}, "notes": ["The gradients are for atoms at rest. Vzz is the tensor's principal value of largest size. A coupling is the size of eQVzz/h, for the isotope's tabulated quadrupole moment Q (Stone, IAEA, INDC(NDS)-0833, 2021). A site's number counts its element's sites in the structure's order.", "The remaining notes are on the crystal's structure and ground state.", "A crystal with this formula and space group has been made, but this one began from another, predicted structure, and needn't have the same arrangement of atoms.", "In our tests on thirteen oxides of pentavalent V, the gap in r²SCAN was from 13% narrower than the measured one to 30% wider, and more often wider."], "caution": "Some of these results are doubtful; see the notes after them.", "structure": {"cell": {"a": 5.561, "b": 15.182, "c": 8.763, "beta": 122.33}, "sites": [["Ba", "4e", 0.0689, 0.2161, 0.353], ["Zn", "4e", 0.0729, 0.5494, 0.867], ["V", "4e", 0.4161, 0.0632, 0.2135], ["V", "4e", 0.4165, 0.6323, 0.6668], ["O", "4e", 0.2185, 0.142, 0.71], ["O", "4e", 0.2397, 0.0531, 0.3217], ["O", "4e", 0.2221, 0.5534, 0.131], ["O", "4e", 0.2695, 0.7155, 0.5233], ["O", "4e", 0.3496, 0.1617, 0.1204], ["O", "4e", 0.3121, 0.5267, 0.5582], ["O", "4e", 0.2975, 0.6369, 0.8079]], "relaxed_in": "r²SCAN", "starting_structure": "a calculated one from the Alexandria database"}, "values": {"sites": {"Ba": {"Vzz_1e21_V_per_m2": 10.2, "asymmetry": 0.59, "isotope": "137Ba", "quadrupole_coupling_size_MHz": 58.3, "highest_NQR_line_MHz": 30.8}, "Zn": {"Vzz_1e21_V_per_m2": -5.48, "asymmetry": 0.95, "isotope": "67Zn", "quadrupole_coupling_size_MHz": 16.2, "highest_NQR_line_MHz": 4.31}, "V1": {"Vzz_1e21_V_per_m2": -2.83, "asymmetry": 0.9, "Vzz_axis": "towards a neighbouring O", "isotope": "51V", "quadrupole_coupling_size_MHz": 3.56, "highest_NQR_line_MHz": 0.696}, "V2": {"Vzz_1e21_V_per_m2": 3.02, "asymmetry": 0.42, "Vzz_axis": "at 89° to its shortest bond (to O)", "isotope": "51V", "quadrupole_coupling_size_MHz": 3.8, "highest_NQR_line_MHz": 0.8}, "O1": {"Vzz_1e21_V_per_m2": 4.49, "asymmetry": 0.6, "isotope": "17O", "quadrupole_coupling_size_MHz": 2.78, "highest_NQR_line_MHz": 0.785}, "O2": {"Vzz_1e21_V_per_m2": 4.62, "asymmetry": 0.54, "isotope": "17O", "quadrupole_coupling_size_MHz": 2.86, "highest_NQR_line_MHz": 0.817}, "O3": {"Vzz_1e21_V_per_m2": -3.93, "asymmetry": 0.07, "isotope": "17O", "quadrupole_coupling_size_MHz": 2.43, "highest_NQR_line_MHz": 0.729}, "O4": {"Vzz_1e21_V_per_m2": -1.48, "asymmetry": 0.72, "isotope": "17O", "quadrupole_coupling_size_MHz": 0.917, "highest_NQR_line_MHz": 0.254}, "O5": {"Vzz_1e21_V_per_m2": -1.37, "asymmetry": 0.44, "isotope": "17O", "quadrupole_coupling_size_MHz": 0.847, "highest_NQR_line_MHz": 0.245}, "O6": {"Vzz_1e21_V_per_m2": 2.74, "asymmetry": 0.27, "isotope": "17O", "quadrupole_coupling_size_MHz": 1.7, "highest_NQR_line_MHz": 0.502}, "O7": {"Vzz_1e21_V_per_m2": 3.82, "asymmetry": 0.6, "isotope": "17O", "quadrupole_coupling_size_MHz": 2.36, "highest_NQR_line_MHz": 0.668}}}, "ground_state": {"method": "r²SCAN", "program": "dft", "energy_above_hull_meV_per_atom": 0, "magnetic_order": "none"}, "notes_on_the_results": {"notes": ["By Löwdin's projections, V1's d orbitals hold 3.28 electrons, and dxy + dx²−y² − (dxz + dyz)/2 − dz² is −0.13, with z along the axis of Vzz; V2's d orbitals hold 3.29 electrons, and dxy + dx²−y² − (dxz + dyz)/2 − dz² is +0.13, with z along the axis of Vzz. These counts move charge from anions to cations, so they compare only between sites with like neighbours, and to about 0.03 electron. A positive imbalance makes Vzz more positive, but uneven p orbitals, which aren't counted, often outweigh it.", "Where the asymmetry is near 1, Vzz's sign and axis say little.", "The remaining notes are on the crystal's structure and ground state.", "The crystal's relaxation moved far from the starting structure.", "Learned potentials relaxed some other structures of this formula and put them higher, and DFT didn't calculate them, so one may still be lower."]}, "run_times": {"this_property": ["r²SCAN single point with electric field gradients (44 atoms, 72 k-points): 27 s on 16 vCPUs (AMD EPYC).", "r²SCAN single point (44 atoms, 72 k-points): 42 s on 16 vCPUs (AMD EPYC).", "Together these used 18 vCPU-minutes."]}}